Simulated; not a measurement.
{"formula": "Al2SiO4(OH)2", "space_group": "Pnma", "property": "the elastic constants, and the bulk, shear and Young's moduli", "method": {"name": "small strains, starting from the crystal as relaxed in rev-vdW-DF2", "program": "VASP 6.6.1", "run_in": "rev-vdW-DF2", "as_run": ["VASP strained the relaxed crystal, in rev-vdW-DF2."], "in_general": "The cell is strained slightly along each independent direction, its atoms are relaxed, and the elastic constants are read from the stresses, in the ground state's own method and magnetic order. The moduli are Hill's means for a dense polycrystal at 0 K. They say how a perfect crystal gives at first, and nothing of when it yields or breaks. Our DFT code, VASP or ABINIT gives the forces and stresses, and our own scripts fit the constants to them. Outside our DFT code they also relax the atoms, and they correct VASP's stress for its cutoff.", "caveats": ["The real crystal has each H in one of two places at random. This is an ordered model of it."]}, "notes": ["VASP strained the relaxed crystal, in rev-vdW-DF2."], "values": {"bulk_modulus_in_GPa": 154, "shear_modulus_in_GPa": 102, "Young's_modulus_in_GPa": 251}, "structure": {"cell": {"a": 9.015, "b": 8.575, "c": 4.687}, "sites": [["Al", "8d", 0.13, 0.0804, 0.0958], ["H", "8d", 0.2215, 0.1365, 0.556], ["Si", "4c", 0.4391, 0.25, 0.8987], ["O", "4c", 0.0295, 0.25, 0.2935], ["O", "4c", 0.2538, 0.25, 0.9289], ["O", "8d", 0.0072, 0.5944, 0.2137], ["O", "8d", 0.248, 0.5636, 0.908]], "relaxed_in": "rev-vdW-DF2", "starting_structure": "a calculated one from the Open Quantum Materials Database"}, "notes_on_the_results": {"notes": ["Elastic constants in GPa (atoms relaxed under strains of about 1%, x along a and y in the plane of a and b): C₁₁ = 330, C₁₂ = 78.6, C₁₃ = 119, C₂₂ = 273, C₂₃ = 71.8, C₃₃ = 259, C₄₄ = 107, C₅₅ = 117, C₆₆ = 93.7.", "A polycrystal, by Hill's mean: bulk modulus 154 GPa, shear modulus 102 GPa, Young's modulus 251 GPa, Poisson's ratio 0.23."]}, "run_times": {"this_calculation": ["The learned potential PET-OMat, finite-difference Hessian to precondition DFT's relaxation, 7 runs (44 atoms): 21 to 25 s each on 4 vCPUs (AMD EPYC), summing to 2.7 min.", "VASP, rev-vdW-DF2 relaxation in a fixed cell for the elastic constants, 7 runs (44 atoms, 54 k-points): from 3.7 min (2 steps) to 22 min (11 steps) on 32 vCPUs, summing to 91 min.", "Together these used 49 vCPU-hours."]}}